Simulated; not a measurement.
{"formula": "YAlTeO6", "space_group": "P-31c", "property": "Seebeck coefficient against doping and temperature", "of": {"carriers": "electrons"}, "method": {"name": "Boltzmann equation at a constant relaxation time, on r²SCAN's bands with spin–orbit coupling", "program": "The DFT code and BoltzTraP2 26.3.1", "known_error": "In our only tests with gaps over 1 eV in r²SCAN, on three oxides and TiCoSb, whose gaps reach 2.2 eV, it fell short of all 14 measured coefficients, typically by a third. Our checks add no k-points between the lines that a note describes, so a value can occasionally be off by several times what they show, above all where many bands cross near an edge, as in a supercell."}, "notes": ["Each mass is that of one parabolic band with as many electrons and the same conductivity or Seebeck coefficient.", "The values without an axis are for grains of all orientations side by side.", "While one sign of carrier conducts, the coefficient depends on how the relaxation time changes with energy, and not on its length. The second set of values has scattering in proportion to the density of states, which in doped crystals missed measurements by more, nearly always falling short, and sometimes had the wrong sign.", "Doping only moves the Fermi level in the static crystal's bands, which is crude at 10²¹ per cm³. Phonon drag and polarons are left out, and whether the crystal can be so doped or so heated isn't calculated.", "The remaining notes are on the crystal's structure and ground state.", "The gap in r²SCAN is typically 20 to 30% too narrow, by our tests."], "values": {"net_doping_per_cm3": [1e+18, 1e+19, 1e+20, 1e+21], "seebeck_coefficient_microvolt_per_K": {"300 K": [-427, -234, -84, -63], "600 K": [-541, -346, -180, -101], "900 K": [-640, -444, -262, -132]}, "seebeck_coefficient_with_scattering_by_density_of_states_microvolt_per_K": {"300 K": [-378, -188, -41, 28], "600 K": [-464, -268, -89, 37], "900 K": [-533, -336, -147, 5]}, "seebeck_coefficient_by_axis_microvolt_per_K": {"a": {"300 K": [-427, -235, -84, -56], "600 K": [-538, -343, -174, -88], "900 K": [-630, -433, -250, -116]}, "c": {"300 K": [-425, -233, -85, null], "600 K": [-550, -356, -196, -128], "900 K": [-666, -470, -290, -162]}}, "conductivity_over_relaxation_time_1e18_per_ohm_m_s": {"300 K": [0.045, 0.45, 4.0, 24], "600 K": [0.039, 0.38, 3.4, 20], "900 K": [0.028, 0.27, 2.5, 16]}, "conductivity_over_relaxation_time_by_axis_1e18_per_ohm_m_s": {"a": {"300 K": [0.051, 0.5, 4.5, 25], "600 K": [0.043, 0.42, 3.7, 20], "900 K": [0.03, 0.29, 2.7, 16]}, "c": {"300 K": [0.035, 0.35, 3.1, null], "600 K": [0.03, 0.3, 2.7, 20], "900 K": [0.023, 0.23, 2.2, 17]}}, "fermi_level_above_the_conduction_band_bottom_eV": {"300 K": [-0.06, 0.0, 0.12, 0.31], "600 K": [-0.19, -0.07, 0.08, 0.28], "900 K": [-0.36, -0.19, 0.0, 0.23]}, "conductivity_mass_in_electron_masses": {"300 K": [0.62, 0.63, 0.7, 1.2], "600 K": [0.73, 0.74, 0.83, 1.4], "900 K": [1.0, 1.0, 1.1, 1.7]}, "seebeck_mass_in_electron_masses": {"300 K": [0.59, 0.6, 0.63, 2.1], "600 K": [0.72, 0.73, 0.87, 1.8], "900 K": [1.0, 1.1, 1.2, 1.7]}, "highest_power_factor_over_relaxation_time_1e10_W_per_m_K2_s": {"300 K": 9.4, "600 K": 21, "900 K": 29}, "doping_at_that_power_factor_per_cm3": {"300 K": 1e+21, "600 K": 9e+20, "900 K": 9e+20}, "seebeck_coefficient_at_that_power_factor_microvolt_per_K": {"300 K": -64, "600 K": -104, "900 K": -139}, "with_a_coefficient_of_at_least_100_microvolt_per_K": {"highest_power_factor_over_relaxation_time_1e10_W_per_m_K2_s": {"300 K": 3.1}, "doping_at_that_power_factor_per_cm3": {"300 K": 4e+19}, "seebeck_coefficient_at_that_power_factor_microvolt_per_K": {"300 K": -136}}, "gap_of_these_bands_eV": 4.49}, "structure": {"cell": {"a": 5.017, "c": 9.79}, "sites": [["Y", "2b", 0, 0, 0], ["Al", "2c", "1/3", "2/3", 0.25], ["Te", "2d", "2/3", "1/3", 0.25], ["O", "12i", 0.002, 0.3666, 0.1421]], "relaxed_in": "r²SCAN", "starting_structure": "a calculated one from the Alexandria database"}, "ground_state": {"method": "r²SCAN", "program": "dft", "energy_above_hull_meV_per_atom": 0, "magnetic_order": "none"}, "notes_on_the_results": {"notes": ["The bands have a gap of 4.49 eV, against a gap of 4.48 eV without spin–orbit coupling.", "Within 0.3 eV of their bottom, the conduction bands have minima at Γ (one valley) and at M (3 valleys, 0.24 eV higher). Valleys with a barrier of under 15 meV between them count as one. Where two bands cross, the interpolation can make the crossing look like a valley.", "The sums count the calculated bands' states within 1.2 eV of the band edges, with BoltzTraP2's limit on the Fermi function's argument (fd._FD_XMAX) set to 60. For the second set, our script finds the mean squared velocity at each energy in bins of 0.005 meV, on up to eight randomly shifted k-meshes.", "BoltzTraP2 interpolated the bands from 321 k-points that symmetry leaves distinct, and misses further points near the edges by about 3 meV. The crystal's lattice planes lie up to 9.8 Å apart, so each k-point near a band edge was put on a line of 16 across the zone, at right angles to those planes. As a check, the sums were repeated with lines of half as many, and with a Fourier series that is smoother from one line to the next, each time with other random shifts. That changes the given tables of Seebeck coefficients and conductivities by 5% or less, with a coefficient's size taken as at least 86 μV/K and at most 500. Any that it changes by over 5%, or doesn't give, is null, as is an axis's coefficient wherever its conductivity is. So is any mass or power factor that rests on one, or itself changes by over 10%, or whose best doping isn't settled.", "The highest power factor is sought among the dopings of 10¹⁷ to 10²¹ per cm³ that give the coefficient the carriers' own sign, and leave the Fermi level within 0.5 eV of the gap. At 300 K its coefficient is under 100 μV/K in size, so the carriers' own conduction of heat would leave a poor thermoelectric."]}, "run_times": {"this_property": ["r²SCAN+SOC single point with band energies, 2 runs (18 atoms, 48 k-points): 13 s (bands at 35 k-points) and 20 s (bands at 88 k-points) on 16 vCPUs (AMD EPYC).", "r²SCAN+SOC single point with band energies (18 atoms, 48 k-points, bands at 244 k-points): 1.9 min on 16 vCPUs (Intel Xeon).", "BoltzTraP2, band interpolation and Boltzmann transport, 3 runs (18 atoms, 16 bands): from 20 s (165 irreducible k-points) to 21 s (321 irreducible k-points) on 4 vCPUs (AMD EPYC), summing to 62 s.", "BoltzTraP2, band interpolation and search for valleys (18 atoms, 16 bands, 83 irreducible k-points): 2 s on 4 vCPUs (AMD EPYC).", "Together these used 43 vCPU-minutes."]}}